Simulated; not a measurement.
{"formula": "SrCu6Sb4", "space_group": "P-6", "property": "relaxed structure and formation energy", "method": {"name": "r²SCAN", "program": "dft", "known_error": "On compounds other than oxides and halides in our tests, it missed measured formation enthalpies by 0.06 eV per atom and volumes by 1.6% on average. Its competing phases and elements may have used any of our builds. Put on one zero, their energies agreed within 0.13 meV per atom in nine of ten, but about one magnetic run in fifty ended in another state."}, "notes": ["A learned potential took the relaxation's first steps, and DFT finished it. No distortion of lower symmetry was looked for, except any that an order of spins or orbitals brings, so the crystal may be unstable against one.", "The values with spin–orbit coupling rest on a further run, with no atom moved. All the others leave it out.", "The hull is built from a list of measured and predicted phases of these elements, in the same method. Most of those were relaxed by a learned potential and then loosely by DFT, which in a few left the potential's cell as it was.", "In our tests the cohesive energies of 22 transition metals missed by 0.4 eV per atom on average, and a compound carries its elements' errors in proportion.", "The states at the Fermi level are averaged over about 0.1 eV.", "A label such as Cu1 counts that element's sites, in the structure's order.", "The formation energy is relative to fcc Sr (ferromagnetic in r²SCAN, unlike the real metal; the moments lower that metal by about 8 meV per Sr atom), fcc Cu and rhombohedral Sb.", "Our list of phases has no other structure of this formula, so none was compared."], "structure": {"cell": {"a": 7.618, "c": 4.129}, "sites": [["Sr", "1a", 0, 0, 0], ["Cu", "3j", 0.4938, 0.1159, 0], ["Cu", "3k", 0.1088, 0.4118, 0.5], ["Sb", "1c", "1/3", "2/3", 0], ["Sb", "3k", 0.3758, 0.2814, 0.5]], "relaxed_in": "r²SCAN", "before_relaxation": {"source": "a calculated one from the Alexandria database", "space_group": "P-6", "cell": {"a": 7.682, "c": 4.162}, "sites": [["Sr", "1a", 0, 0, 0], ["Cu", "3j", 0.4924, 0.1153, 0], ["Cu", "3k", 0.1104, 0.4109, 0.5], ["Sb", "1c", "1/3", "2/3", 0], ["Sb", "3k", 0.377, 0.2821, 0.5]]}}, "values": {"formation_energy_eV_per_atom": -0.103, "energy_above_hull_meV_per_atom": 126, "cohesive_energy_eV_per_atom": 3.32, "band_gap_eV": 0.0, "states_at_fermi_level_per_eV_per_atom": 0.38, "unenhanced_sommerfeld_coefficient_mJ_per_K2_per_mol_of_atoms": 0.9, "density_g_per_cm3": 7.65, "volume_Å3_per_atom": 18.86, "magnetic_order": "none", "formation_energy_with_spin_orbit_eV_per_atom": -0.101, "band_gap_with_spin_orbit_eV": 0.0, "states_at_fermi_level_with_spin_orbit_per_eV_per_atom": 0.38, "dimensions_of_bonding": 3, "is_polar": false, "nearest_neighbours_Å": {"Cu–Cu": 2.61, "Cu–Sb": 2.67, "Sr–Sb": 3.3}, "neighbours": {"Sr": "6 Sb at 3.30 Å and 9 Cu (3 at 3.41 and 6 at 3.49 Å)", "Cu1": "4 Cu (2 at 2.61 and 2 at 2.63 Å), 5 Sb (2 at 2.74, 2 at 2.79 and 1 at 3.00 Å) and 1 Sr at 3.41 Å", "Cu2": "2 Cu at 2.61 Å, 5 Sb (1 at 2.67, 2 at 2.74 and 2 at 2.76 Å) and 2 Sr at 3.49 Å [2 more Cu at 3.18 Å]", "Sb1": "9 Cu (6 at 2.76 and 3 at 3.00 Å)", "Sb2": "7 Cu (1 at 2.67, 4 at 2.74 and 2 at 2.79 Å) and 2 Sr at 3.30 Å"}, "shortest_distances_of_other_pairs_Å": {"Sb–Sb": 3.55}, "lowest_mixture_of_other_formulas": [{"formula": "SrCu2Sb2", "space_group": "P4/nmm", "share_of_atoms": 0.455, "formation_energy_eV_per_atom": -0.503, "structure_is_from": "the Materials Project"}, {"formula": "Cu", "share_of_atoms": 0.364}, {"formula": "Sb", "share_of_atoms": 0.182}], "energy_above_that_mixture_meV_per_atom": 126}, "notes_on_the_results": {"notes": ["No lower state came from starting with parallel spins."]}, "run_times": {"relaxation_and_ground_state": ["The learned potential PET-MAD, first guess at the structure, which DFT may not use (11 atoms): 16 s on 4 vCPUs (AMD EPYC).", "r²SCAN single point, 5 runs (11 atoms): from 18 s (225 k-points, light settings) to 58 s (588 k-points) on 4 vCPUs (Intel Xeon), summing to 2.8 min.", "r²SCAN relaxation, 2 runs (11 atoms): 11 s (588 k-points, 4 steps) and 16 s (225 k-points, 5 steps) on 16 vCPUs.", "r²SCAN single point with band energies (11 atoms, 250 k-points, bands at 142 k-points): 12 s on 16 vCPUs (AMD EPYC).", "r²SCAN single point with density of states (11 atoms, 112 k-points, 896-point k-mesh for the density of states): 18 s on 16 vCPUs (Intel Xeon).", "r²SCAN+SOC single point with density of states (11 atoms, 112 k-points, 896-point k-mesh for the density of states): 59 s on 16 vCPUs (Intel Xeon).", "Together these used 43 vCPU-minutes."]}}